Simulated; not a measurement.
{"material": "amorphous Ta₆₉Ga₂₆Bi₅ oxide", "family": "optical oxide films and glasses", "design": {"base": "Ta", "second": "Ga", "second_percent": 26, "third": "Bi", "third_percent": 5, "fourth": null, "fourth_percent": 0}, "nominal_atomic_percent": {"Bi": 1.57, "Ga": 8.15, "O": 68.65, "Ta": 21.63}, "method": "One cell of this glass, which learned potentials quenched from the melt and DFT then relaxed. One cell's values scatter about the glass's. Springs kept the hot anions from pairing. So fast a quench leaves more disorder than a real glass has, and the composition may really crystallise or unmix. VASP then calculated the cells in r²SCAN+rVV10 at one k-point, without spin. A cell counts as relaxed if no force is over 0.15 eV/Å. A learned potential proposes how the ions follow a strain or a field, and directions in which it slides are pinned. That can leave one cell's modulus a fifth too high. The moduli are Voigt's averages, an upper bound. Neighbours are counted within 1.32 times the cation's usual distance to its three nearest anions, and their means are over the cations. The mean bond length averages each kind of bond's median. The formation energy is from the elements' crystals and molecules, whose runs had their own cutoff and k-meshes, with no correction. The electrons' responses are plain r²SCAN's. The spectrum is of independent electrons on a finer mesh, with the empty bands raised by HSE06's shift. Tauc's line is fitted where α is 30,000 to 200,000 per cm, and no gap is given where it ends well below the cells' lowest transitions. The index is at 633 nm, from ε∞ in a finite field, with that spectrum's dispersion.", "check_against_measurements": {"summary": "Against measurements on dense films and bulk glasses of oxides and oxynitrides, this method's mean error, and its root-mean-square error in a change, were: density 1% low and 5% (45 cases); Young's modulus 18% low and 21% (29 cases); index 1% high and 3% (34 cases); dielectric constant κ 3% low and 37% (76 cases); Tauc gap 13% low and 23% (31 cases, and 1 with no value). Over amorphous materials of all sorts, they were 1% high and 2% for 50 bond lengths, and 1% high and 13% for 53 coordination numbers. No formation energy or thermal conductivity was compared.", "properties": {"density": {"bar": "met", "least_change_taken_as_resolved": "12%"}, "Young's modulus": {"bar": "missed, with an error in a change of 21% (23% among films), against a bar of 11% and 64% for predicting no change", "least_change_taken_as_resolved": "26%"}, "refractive index": {"bar": "missed, with an error in a change of 4.1% among films, against a bar of 3.5% and 19% for predicting no change", "least_change_taken_as_resolved": "7%"}, "dielectric constant κ": {"bar": "missed, with an error in a change of 37% (45% among films), against a bar of 15% and 90% for predicting no change", "least_change_taken_as_resolved": "57%"}, "Tauc gap": {"bar": "missed, with an error in a change of 23%, against a bar of 9% and 39% for predicting no change", "least_change_taken_as_resolved": "26%"}, "mean bond length": {"bar": "missed, with an error in a change of 2.7% among films, against a bar of 2% and 22% for predicting no change", "least_change_taken_as_resolved": "4%"}, "mean coordination number": {"bar": "missed, with an error in a change of 13% (15% among films), against a bar of 10% and 69% for predicting no change", "least_change_taken_as_resolved": "17%"}}}, "atoms_in_the_cell": {"Bi": 1, "Ga": 9, "O": 70, "Ta": 22}, "density_g_per_cm3": 7.356, "youngs_modulus_gpa": 96.272, "mean_coordination": 5.406, "mean_bond_length_angstrom": 1.957, "formation_energy_ev_per_atom": -2.753, "bulk_modulus_gpa": 92.688, "shear_modulus_gpa": 36.277, "failures": [], "structure_from_the_learned_potential": {"cubic_cell_side_angstrom": 11.045, "positions_angstrom": {"Bi": [[7.318, 9.852, 8.342]], "Ga": [[1.617, 7.953, 6.397], [1.114, 1.055, 4.367], [0.955, 6.519, 2.837], [5.16, 3.596, 10.24], [2.617, 2.656, 1.735], [9.706, 5.62, 0.699], [5.788, 8.171, 3.365], [10.195, 0.012, 2.378], [7.437, 10.256, 0.819]], "O": [[2.925, 0.302, 4.418], [8.817, 5.762, 6.054], [2.158, 4.047, 0.688], [2.415, 0.62, 7.788], [4.567, 10.124, 6.386], [8.365, 0.727, 1.374], [0.86, 8.854, 10.68], [4.61, 1.65, 6.224], [8.475, 9.85, 10.248], [7.297, 3.423, 2.102], [8.151, 3.835, 7.687], [3.074, 10.124, 10.069], [10.942, 4.593, 7.012], [0.946, 10.697, 3.087], [10.898, 10.647, 8.861], [9.767, 9.374, 1.442], [10.166, 1.419, 3.754], [2.447, 6.518, 0.749], [1.648, 6.134, 6.149], [4.273, 6.308, 7.284], [10.456, 7.106, 3.859], [10.946, 5.114, 2.084], [7.487, 7.655, 4.066], [0.539, 4.669, 4.524], [8.68, 2.025, 5.881], [5.811, 10.809, 0.19], [6.344, 6.022, 9.064], [5.045, 8.508, 8.481], [2.611, 5.744, 3.125], [3.816, 2.228, 10.092], [0.381, 3.925, 9.665], [5.188, 1.488, 3.353], [11.016, 0.055, 5.834], [1.243, 2.277, 5.768], [2.647, 5.935, 9.173], [0.028, 6.342, 10.77], [9.269, 10.002, 3.838], [5.233, 3.472, 8.371], [8.742, 6.816, 1.616], [10.607, 2.203, 7.931], [4.064, 7.831, 10.553], [10.814, 7.774, 6.488], [2.197, 8.618, 4.808], [3.194, 1.048, 1.263], [1.356, 2.532, 3.055], [4.291, 3.566, 1.899], [2.26, 8.842, 7.791], [7.161, 9.057, 2.131], [8.984, 2.094, 9.835], [2.51, 3.345, 7.807], [9.291, 5.714, 8.81], [8.744, 10.442, 6.901], [4.843, 7.342, 4.824], [7.859, 7.942, 7.762], [9.106, 3.998, 4.186], [10.968, 0.436, 0.591], [5.244, 5.069, 3.562], [3.427, 9.668, 1.546], [6.933, 0.097, 4.974], [4.689, 9.718, 3.726], [4.898, 7.158, 2.054], [1.577, 8.23, 2.261], [3.436, 4.339, 5.461], [6.474, 3.173, 4.922], [8.858, 4.311, 10.784], [9.862, 2.896, 1.581], [6.479, 2.576, 10.898], [4.641, 5.246, 10.84], [6.539, 5.279, 6.312], [4.796, 0.43, 8.749]], "Ta": [[10.643, 6.125, 5.672], [10.463, 10.055, 10.658], [1.695, 4.074, 6.243], [4.821, 5.7, 5.575], [8.024, 3.797, 5.739], [4.514, 6.609, 9.173], [5.001, 0.265, 4.845], [2.54, 8.47, 0.438], [2.588, 9.68, 3.373], [5.814, 3.262, 3.127], [4.012, 2.15, 7.931], [0.532, 0.735, 7.501], [8.835, 8.149, 2.913], [8.244, 2.487, 0.509], [3.799, 9.853, 8.052], [4.145, 0.435, 10.834], [7.79, 6.106, 7.832], [8.867, 0.228, 5.268], [1.482, 5.236, 10.457], [10.632, 3.444, 3.166], [3.942, 5.603, 1.846], [9.699, 3.683, 8.936]]}}, "structure_relaxed_by_dft": {"cubic_cell_side_angstrom": 11.026, "positions_angstrom": {"Bi": [[7.252, 9.87, 8.343]], "Ga": [[1.596, 7.951, 6.345], [1.13, 1.073, 4.34], [0.99, 6.527, 2.749], [5.093, 3.552, 10.321], [2.639, 2.651, 1.708], [9.663, 5.604, 0.674], [5.812, 8.192, 3.36], [10.185, 0.011, 2.362], [7.48, 10.196, 0.824]], "O": [[2.934, 0.32, 4.424], [8.798, 5.77, 6.059], [2.14, 4.003, 0.643], [2.438, 0.614, 7.794], [4.548, 10.112, 6.385], [8.357, 0.722, 1.41], [0.827, 8.805, 10.621], [4.626, 1.669, 6.258], [8.469, 9.815, 10.206], [7.323, 3.445, 2.11], [8.109, 3.826, 7.665], [3.043, 10.086, 10.054], [10.92, 4.584, 6.986], [0.971, 10.696, 3.065], [10.907, 10.673, 8.831], [9.705, 9.356, 1.424], [10.178, 1.442, 3.735], [2.378, 6.496, 0.775], [1.638, 6.119, 6.122], [4.25, 6.308, 7.254], [10.474, 7.085, 3.811], [10.953, 5.099, 2.037], [7.512, 7.651, 4.09], [0.583, 4.634, 4.507], [8.689, 2.039, 5.826], [5.844, 10.689, 0.16], [6.326, 6.001, 9.063], [5.025, 8.495, 8.483], [2.627, 5.755, 3.131], [3.764, 2.166, 10.115], [0.336, 3.901, 9.665], [5.166, 1.516, 3.368], [10.989, 0.036, 5.822], [1.235, 2.238, 5.801], [2.629, 5.908, 9.154], [11.011, 6.347, 10.707], [9.273, 9.986, 3.839], [5.194, 3.483, 8.44], [8.707, 6.782, 1.628], [10.539, 2.2, 7.903], [4.026, 7.778, 10.536], [10.771, 7.745, 6.435], [2.226, 8.614, 4.773], [3.269, 1.035, 1.342], [1.395, 2.553, 3.051], [4.318, 3.588, 1.851], [2.223, 8.817, 7.769], [7.152, 9.032, 2.162], [8.914, 2.055, 9.823], [2.475, 3.322, 7.816], [9.26, 5.684, 8.812], [8.733, 10.451, 6.928], [4.85, 7.361, 4.8], [7.835, 7.945, 7.762], [9.136, 4.048, 4.176], [10.979, 0.419, 0.586], [5.227, 5.073, 3.552], [3.461, 9.659, 1.496], [6.922, 0.106, 4.988], [4.696, 9.743, 3.712], [4.906, 7.176, 2.044], [1.584, 8.266, 2.231], [3.437, 4.324, 5.453], [6.472, 3.196, 4.912], [8.773, 4.287, 10.764], [9.861, 2.883, 1.548], [6.402, 2.478, 10.956], [4.608, 5.248, 10.845], [6.52, 5.299, 6.297], [4.801, 0.408, 8.775]], "Ta": [[10.624, 6.089, 5.621], [10.447, 10.047, 10.588], [1.696, 4.07, 6.235], [4.807, 5.711, 5.54], [8.024, 3.815, 5.724], [4.503, 6.586, 9.143], [4.995, 0.295, 4.876], [2.512, 8.46, 0.41], [2.63, 9.69, 3.342], [5.816, 3.266, 3.116], [3.994, 2.14, 7.973], [0.552, 0.778, 7.446], [8.856, 8.124, 2.916], [8.207, 2.469, 0.53], [3.755, 9.838, 8.049], [4.169, 0.368, 10.867], [7.77, 6.108, 7.818], [8.862, 0.221, 5.276], [1.45, 5.228, 10.436], [10.633, 3.439, 3.137], [3.959, 5.623, 1.837], [9.641, 3.653, 8.933]]}}, "run_times": ["melt and quench on the learned potential PET-MAD-S 1.6 (with VASP's single points, to correct its pressure), 6 runs (102 atoms): 7,367 to 8,514 s each on 4 vCPUs (AMD EPYC).", "r²SCAN+rVV10 relaxation in VASP, 6 runs (102 atoms): 966 to 2,198 s each on 16 vCPUs (AMD EPYC, Intel Xeon).", "r²SCAN response to a field in VASP, 4 runs (102 atoms): 1,494 to 3,652 s each on 16 vCPUs (AMD EPYC, Intel Xeon).", "r²SCAN+rVV10 force constants in VASP, 4 runs (102 atoms): 878 to 1,330 s each on 16 vCPUs (AMD EPYC, Intel Xeon).", "r²SCAN+rVV10 elastic constants in VASP, 6 runs (102 atoms): 1,628 to 2,728 s each on 16 vCPUs (AMD EPYC, Intel Xeon).", "HSE06 levels in VASP, 4 runs (102 atoms): 362 to 476 s each on 16 vCPUs (AMD EPYC).", "r²SCAN optical spectrum in VASP, 4 runs (102 atoms): 600 to 1,362 s each on 16 vCPUs (AMD EPYC, Intel Xeon)."]}